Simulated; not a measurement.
{"series": "On the fivefold site of the (01-12) face of a trifluoride of corner-sharing octahedra, BCl₃ hands one Cl to a metal atom, and leaves with one of the surface's halogen atoms", "what_changes": "the compound", "about": "These values are gathered from the members' own records, and the series may have further members that aren't given here. A pair of members is compared in the methods that have both. The methods disagree on it if two put it in opposite orders, each by more than any stated margin, and it's otherwise too close to tell if one is within that margin. Signs are counted likewise. A percentage is null where the mean size is within the margin. Agreement between methods doesn't show that they're right.", "quantities": [{"quantity": "the barrier from the lowest earlier minimum on the surface to the saddle, in eV", "methods_and_checks": ["A model of a step in thermal atomic layer etching. Materials and reagents are varied systematically, so this pair needn't be a known or workable etch. A star marks what is bound to the surface. Each gas is the one written molecule, though some would condense or form dimers, as those of Al and Ga do strongly. Plane-wave PAW DFT on slabs in the DFT code, with no zero-point terms. A learned potential proposed the structures, r²SCAN+rVV10 converged them, and any other method is a single point on those. This sort missed our check against the temperatures at which chlorosilanes begin to exchange Cl for F on fluoride powders, which tests only an order. Over 14 cases, the path's highest point over the free reagent in r²SCAN+rVV10 put 16 of 22 like pairs (73%) in the measured order, where the mark was 75% and chance gives 50%. No other reagent or sort of surface was tested. Si(CH₃)₄, which doesn't react, lay above SiCl₄ on 5 of the 5 fluorides that have both values, where the mark was 5 of 6. No single step's measured barrier was found. RPBE has no dispersion term, so can put a state that dispersion binds, as it does a large adsorbed molecule, far too high. The methods' agreement is therefore also counted without it. A search with twice the effort and another seed led DFT to a highest saddle or a product over 0.1 eV lower in 8 of 28 repeated cases (by up to 1.19 eV), and to another sort of outcome in 3. On bare oxides alone, it found a lower one in 4 of 7. "], "members": [{"member": "AlF₃", "note": "F* + BCl₃ → Cl* + BFCl₂. B goes to a terminal F that isn't bonded to that Al atom. The B–F bond forms before the path's start. A rough scan in DFT found no higher saddle on the way into that adduct. In r²SCAN+rVV10 this path's own products lie 0.4 eV above the saddle. In r²SCAN+rVV10 another proposed path, which wasn't followed, has a saddle 0.2 eV lower. Once the gas had left, the ligand moved to another atom. Its own record lists a doubt. Its saddle is very loose, or another motion's.", "r²SCAN+rVV10": 0.46, "HSE06-D3(BJ)": 0.5, "rev-vdW-DF2": 0.46, "RPBE": 0.42, "ωB97M-V": 0.44}, {"member": "GaF₃", "note": "F* + BCl₃ → Cl* + BFCl₂. B goes to a terminal F that isn't bonded to that Ga atom. The B–F bond forms before the path's start. Any barrier on the way into that adduct is unknown. In r²SCAN+rVV10 this path's own products lie 0.2 eV above the saddle. Once the gas had left, the ligand moved to another atom. Its own record lists a doubt. Its saddle is very loose, or another motion's.", "r²SCAN+rVV10": 0.17, "HSE06-D3(BJ)": 0.19, "rev-vdW-DF2": 0.13, "RPBE": 0.05, "ωB97M-V": 0.13}], "agreement": {"margin": 0.03, "all methods but RPBE": {"on_each_member's_sign": {"agree": 2, "disagree": 0}, "on_each_pair's_order": {"agree": 1, "disagree": 0}}, "all methods": {"on_each_member's_sign": {"agree": 2, "disagree": 0}, "on_each_pair's_order": {"agree": 1, "disagree": 0}}, "HSE06-D3(BJ) against r²SCAN+rVV10": {"on_each_member's_sign": {"agree": 2, "disagree": 0}, "on_each_pair's_order": {"agree": 1, "disagree": 0}, "mean_difference": 0.03, "mean_absolute_difference_as_percent_of_the_mean_size": 9.5, "mean_absolute_difference_in_changes_between_members_as_percent_of_their_mean_size": 6.9}, "rev-vdW-DF2 against r²SCAN+rVV10": {"on_each_member's_sign": {"agree": 2, "disagree": 0}, "on_each_pair's_order": {"agree": 1, "disagree": 0}, "mean_difference": -0.02, "mean_absolute_difference_as_percent_of_the_mean_size": 6.3, "mean_absolute_difference_in_changes_between_members_as_percent_of_their_mean_size": 13.8}, "ωB97M-V against r²SCAN+rVV10": {"on_each_member's_sign": {"agree": 2, "disagree": 0}, "on_each_pair's_order": {"agree": 1, "disagree": 0}, "mean_difference": -0.03, "mean_absolute_difference_as_percent_of_the_mean_size": 9.5, "mean_absolute_difference_in_changes_between_members_as_percent_of_their_mean_size": 6.9}, "RPBE against r²SCAN+rVV10": {"on_each_member's_sign": {"agree": 2, "disagree": 0}, "on_each_pair's_order": {"agree": 1, "disagree": 0}, "mean_difference": -0.08, "mean_absolute_difference_as_percent_of_the_mean_size": 25.4, "mean_absolute_difference_in_changes_between_members_as_percent_of_their_mean_size": 27.6}}}, {"quantity": "the largest rise on the whole way from the reactants to the products, any desorption included, in eV", "methods_and_checks": ["A model of a step in thermal atomic layer etching. Materials and reagents are varied systematically, so this pair needn't be a known or workable etch. A star marks what is bound to the surface. Each gas is the one written molecule, though some would condense or form dimers, as those of Al and Ga do strongly. Plane-wave PAW DFT on slabs in the DFT code, with no zero-point terms. A learned potential proposed the structures, r²SCAN+rVV10 converged them, and any other method is a single point on those. This sort missed our check against the temperatures at which chlorosilanes begin to exchange Cl for F on fluoride powders, which tests only an order. Over 14 cases, the path's highest point over the free reagent in r²SCAN+rVV10 put 16 of 22 like pairs (73%) in the measured order, where the mark was 75% and chance gives 50%. No other reagent or sort of surface was tested. Si(CH₃)₄, which doesn't react, lay above SiCl₄ on 5 of the 5 fluorides that have both values, where the mark was 5 of 6. No single step's measured barrier was found. RPBE has no dispersion term, so can put a state that dispersion binds, as it does a large adsorbed molecule, far too high. The methods' agreement is therefore also counted without it. A search with twice the effort and another seed led DFT to a highest saddle or a product over 0.1 eV lower in 8 of 28 repeated cases (by up to 1.19 eV), and to another sort of outcome in 3. On bare oxides alone, it found a lower one in 4 of 7. "], "members": [{"member": "AlF₃", "note": "F* + BCl₃ → Cl* + BFCl₂. B goes to a terminal F that isn't bonded to that Al atom. The B–F bond forms before the path's start. A rough scan in DFT found no higher saddle on the way into that adduct. In r²SCAN+rVV10 this path's own products lie 0.4 eV above the saddle. In r²SCAN+rVV10 another proposed path, which wasn't followed, has a saddle 0.2 eV lower. Once the gas had left, the ligand moved to another atom. In r²SCAN+rVV10 it is the leaving molecule's desorption (with any later settling of the surface), after the exchange, from the most strongly bound state that a separate search found, into which no path was calculated. Along the path alone it's 0.82 eV. Its own record lists a doubt.", "r²SCAN+rVV10": 1.23, "HSE06-D3(BJ)": 1.06, "rev-vdW-DF2": 0.94, "RPBE": 0.63, "ωB97M-V": 1.21}, {"member": "GaF₃", "note": "F* + BCl₃ → Cl* + BFCl₂. B goes to a terminal F that isn't bonded to that Ga atom. The B–F bond forms before the path's start. Any barrier on the way into that adduct is unknown. In r²SCAN+rVV10 this path's own products lie 0.2 eV above the saddle. Once the gas had left, the ligand moved to another atom. In r²SCAN+rVV10 it is the leaving molecule's desorption (with any later settling of the surface), after the exchange, from the most strongly bound state that a separate search found, into which no path was calculated. Along the path alone it's 0.34 eV. Its own record lists a doubt.", "r²SCAN+rVV10": 1.26, "HSE06-D3(BJ)": 1.09, "rev-vdW-DF2": 0.93, "RPBE": 0.25, "ωB97M-V": 1.19}], "agreement": {"margin": 0.03, "all methods but RPBE": {"on_each_member's_sign": {"agree": 2, "disagree": 0}, "on_each_pair's_order": {"agree": 0, "disagree": 0, "too_close_to_tell": 1}}, "all methods": {"on_each_member's_sign": {"agree": 2, "disagree": 0}, "on_each_pair's_order": {"agree": 0, "disagree": 0, "too_close_to_tell": 1}}, "HSE06-D3(BJ) against r²SCAN+rVV10": {"on_each_member's_sign": {"agree": 2, "disagree": 0}, "on_each_pair's_order": {"agree": 0, "disagree": 0, "too_close_to_tell": 1}, "mean_difference": -0.17, "mean_absolute_difference_as_percent_of_the_mean_size": 13.7, "mean_absolute_difference_in_changes_between_members_as_percent_of_their_mean_size": 0.0}, "rev-vdW-DF2 against r²SCAN+rVV10": {"on_each_member's_sign": {"agree": 2, "disagree": 0}, "on_each_pair's_order": {"agree": 0, "disagree": 0, "too_close_to_tell": 1}, "mean_difference": -0.31, "mean_absolute_difference_as_percent_of_the_mean_size": 24.9, "mean_absolute_difference_in_changes_between_members_as_percent_of_their_mean_size": 133.3}, "ωB97M-V against r²SCAN+rVV10": {"on_each_member's_sign": {"agree": 2, "disagree": 0}, "on_each_pair's_order": {"agree": 0, "disagree": 0, "too_close_to_tell": 1}, "mean_difference": -0.045, "mean_absolute_difference_as_percent_of_the_mean_size": 3.6, "mean_absolute_difference_in_changes_between_members_as_percent_of_their_mean_size": 166.7}, "RPBE against r²SCAN+rVV10": {"on_each_member's_sign": {"agree": 2, "disagree": 0}, "on_each_pair's_order": {"agree": 0, "disagree": 0, "too_close_to_tell": 1}, "mean_difference": -0.805, "mean_absolute_difference_as_percent_of_the_mean_size": 64.7, "mean_absolute_difference_in_changes_between_members_as_percent_of_their_mean_size": 1366.7}}}, {"quantity": "the saddle's energy from the gas, in eV", "methods_and_checks": ["A model of a step in thermal atomic layer etching. Materials and reagents are varied systematically, so this pair needn't be a known or workable etch. A star marks what is bound to the surface. Each gas is the one written molecule, though some would condense or form dimers, as those of Al and Ga do strongly. Plane-wave PAW DFT on slabs in the DFT code, with no zero-point terms. A learned potential proposed the structures, r²SCAN+rVV10 converged them, and any other method is a single point on those. This sort missed our check against the temperatures at which chlorosilanes begin to exchange Cl for F on fluoride powders, which tests only an order. Over 14 cases, the path's highest point over the free reagent in r²SCAN+rVV10 put 16 of 22 like pairs (73%) in the measured order, where the mark was 75% and chance gives 50%. No other reagent or sort of surface was tested. Si(CH₃)₄, which doesn't react, lay above SiCl₄ on 5 of the 5 fluorides that have both values, where the mark was 5 of 6. No single step's measured barrier was found. RPBE has no dispersion term, so can put a state that dispersion binds, as it does a large adsorbed molecule, far too high. The methods' agreement is therefore also counted without it. A search with twice the effort and another seed led DFT to a highest saddle or a product over 0.1 eV lower in 8 of 28 repeated cases (by up to 1.19 eV), and to another sort of outcome in 3. On bare oxides alone, it found a lower one in 4 of 7. "], "members": [{"member": "AlF₃", "note": "F* + BCl₃ → Cl* + BFCl₂. B goes to a terminal F that isn't bonded to that Al atom. The B–F bond forms before the path's start. A rough scan in DFT found no higher saddle on the way into that adduct. In r²SCAN+rVV10 this path's own products lie 0.4 eV above the saddle. In r²SCAN+rVV10 another proposed path, which wasn't followed, has a saddle 0.2 eV lower. Once the gas had left, the ligand moved to another atom. Its own record lists a doubt. Its saddle is very loose, or another motion's.", "r²SCAN+rVV10": -0.62, "HSE06-D3(BJ)": -0.48, "rev-vdW-DF2": -0.35, "RPBE": 0.58, "ωB97M-V": -0.63}, {"member": "GaF₃", "note": "F* + BCl₃ → Cl* + BFCl₂. B goes to a terminal F that isn't bonded to that Ga atom. The B–F bond forms before the path's start. Any barrier on the way into that adduct is unknown. In r²SCAN+rVV10 this path's own products lie 0.2 eV above the saddle. Once the gas had left, the ligand moved to another atom. Its own record lists a doubt. Its saddle is very loose, or another motion's.", "r²SCAN+rVV10": -0.99, "HSE06-D3(BJ)": -0.84, "rev-vdW-DF2": -0.72, "RPBE": 0.18, "ωB97M-V": -1.0}], "agreement": {"margin": 0.03, "all methods but RPBE": {"on_each_member's_sign": {"agree": 2, "disagree": 0}, "on_each_pair's_order": {"agree": 1, "disagree": 0}}, "all methods": {"on_each_member's_sign": {"agree": 0, "disagree": 2}, "on_each_pair's_order": {"agree": 1, "disagree": 0}}, "HSE06-D3(BJ) against r²SCAN+rVV10": {"on_each_member's_sign": {"agree": 2, "disagree": 0}, "on_each_pair's_order": {"agree": 1, "disagree": 0}, "mean_difference": 0.145, "mean_absolute_difference_as_percent_of_the_mean_size": 18.0, "mean_absolute_difference_in_changes_between_members_as_percent_of_their_mean_size": 2.7}, "rev-vdW-DF2 against r²SCAN+rVV10": {"on_each_member's_sign": {"agree": 2, "disagree": 0}, "on_each_pair's_order": {"agree": 1, "disagree": 0}, "mean_difference": 0.27, "mean_absolute_difference_as_percent_of_the_mean_size": 33.5, "mean_absolute_difference_in_changes_between_members_as_percent_of_their_mean_size": 0.0}, "ωB97M-V against r²SCAN+rVV10": {"on_each_member's_sign": {"agree": 2, "disagree": 0}, "on_each_pair's_order": {"agree": 1, "disagree": 0}, "mean_difference": -0.01, "mean_absolute_difference_as_percent_of_the_mean_size": 1.2, "mean_absolute_difference_in_changes_between_members_as_percent_of_their_mean_size": 0.0}, "RPBE against r²SCAN+rVV10": {"on_each_member's_sign": {"agree": 0, "disagree": 2}, "on_each_pair's_order": {"agree": 1, "disagree": 0}, "mean_difference": 1.19, "mean_absolute_difference_as_percent_of_the_mean_size": 147.2, "mean_absolute_difference_in_changes_between_members_as_percent_of_their_mean_size": 8.1}}}, {"quantity": "the adsorption energy, in eV", "methods_and_checks": ["A model of a step in thermal atomic layer etching. Materials and reagents are varied systematically, so this pair needn't be a known or workable etch. A star marks what is bound to the surface. Each gas is the one written molecule, though some would condense or form dimers, as those of Al and Ga do strongly. Plane-wave PAW DFT on slabs in the DFT code, with no zero-point terms. A learned potential proposed the structures, r²SCAN+rVV10 converged them, and any other method is a single point on those. This sort missed our check against the temperatures at which chlorosilanes begin to exchange Cl for F on fluoride powders, which tests only an order. Over 14 cases, the path's highest point over the free reagent in r²SCAN+rVV10 put 16 of 22 like pairs (73%) in the measured order, where the mark was 75% and chance gives 50%. No other reagent or sort of surface was tested. Si(CH₃)₄, which doesn't react, lay above SiCl₄ on 5 of the 5 fluorides that have both values, where the mark was 5 of 6. No single step's measured barrier was found. RPBE has no dispersion term, so can put a state that dispersion binds, as it does a large adsorbed molecule, far too high. The methods' agreement is therefore also counted without it. A search with twice the effort and another seed led DFT to a highest saddle or a product over 0.1 eV lower in 8 of 28 repeated cases (by up to 1.19 eV), and to another sort of outcome in 3. On bare oxides alone, it found a lower one in 4 of 7. "], "members": [{"member": "AlF₃", "note": "F* + BCl₃ → Cl* + BFCl₂. The gas is bound as an adduct, by its B to the surface's F. Once the gas had left, the ligand moved to another atom. Its own record lists a doubt.", "r²SCAN+rVV10": -1.08, "HSE06-D3(BJ)": -0.98, "rev-vdW-DF2": -0.8, "RPBE": 0.17, "ωB97M-V": -1.07}, {"member": "GaF₃", "note": "F* + BCl₃ → Cl* + BFCl₂. The gas is bound as an adduct, by its B to the surface's F. Once the gas had left, the ligand moved to another atom. Its own record lists a doubt.", "r²SCAN+rVV10": -1.16, "HSE06-D3(BJ)": -1.03, "rev-vdW-DF2": -0.85, "RPBE": 0.14, "ωB97M-V": -1.13}], "agreement": {"margin": 0.03, "all methods but RPBE": {"on_each_member's_sign": {"agree": 2, "disagree": 0}, "on_each_pair's_order": {"agree": 1, "disagree": 0}}, "all methods": {"on_each_member's_sign": {"agree": 0, "disagree": 2}, "on_each_pair's_order": {"agree": 0, "disagree": 0, "too_close_to_tell": 1}}, "HSE06-D3(BJ) against r²SCAN+rVV10": {"on_each_member's_sign": {"agree": 2, "disagree": 0}, "on_each_pair's_order": {"agree": 1, "disagree": 0}, "mean_difference": 0.115, "mean_absolute_difference_as_percent_of_the_mean_size": 10.3, "mean_absolute_difference_in_changes_between_members_as_percent_of_their_mean_size": 37.5}, "rev-vdW-DF2 against r²SCAN+rVV10": {"on_each_member's_sign": {"agree": 2, "disagree": 0}, "on_each_pair's_order": {"agree": 1, "disagree": 0}, "mean_difference": 0.295, "mean_absolute_difference_as_percent_of_the_mean_size": 26.3, "mean_absolute_difference_in_changes_between_members_as_percent_of_their_mean_size": 37.5}, "ωB97M-V against r²SCAN+rVV10": {"on_each_member's_sign": {"agree": 2, "disagree": 0}, "on_each_pair's_order": {"agree": 1, "disagree": 0}, "mean_difference": 0.02, "mean_absolute_difference_as_percent_of_the_mean_size": 1.8, "mean_absolute_difference_in_changes_between_members_as_percent_of_their_mean_size": 25.0}, "RPBE against r²SCAN+rVV10": {"on_each_member's_sign": {"agree": 0, "disagree": 2}, "on_each_pair's_order": {"agree": 0, "disagree": 0, "too_close_to_tell": 1}, "mean_difference": 1.27, "mean_absolute_difference_as_percent_of_the_mean_size": 113.8, "mean_absolute_difference_in_changes_between_members_as_percent_of_their_mean_size": 62.5}}}, {"quantity": "the reaction energy, in eV", "methods_and_checks": ["A model of a step in thermal atomic layer etching. Materials and reagents are varied systematically, so this pair needn't be a known or workable etch. A star marks what is bound to the surface. Each gas is the one written molecule, though some would condense or form dimers, as those of Al and Ga do strongly. Plane-wave PAW DFT on slabs in the DFT code, with no zero-point terms. A learned potential proposed the structures, r²SCAN+rVV10 converged them, and any other method is a single point on those. This sort missed our check against the temperatures at which chlorosilanes begin to exchange Cl for F on fluoride powders, which tests only an order. Over 14 cases, the path's highest point over the free reagent in r²SCAN+rVV10 put 16 of 22 like pairs (73%) in the measured order, where the mark was 75% and chance gives 50%. No other reagent or sort of surface was tested. Si(CH₃)₄, which doesn't react, lay above SiCl₄ on 5 of the 5 fluorides that have both values, where the mark was 5 of 6. No single step's measured barrier was found. RPBE has no dispersion term, so can put a state that dispersion binds, as it does a large adsorbed molecule, far too high. The methods' agreement is therefore also counted without it. A search with twice the effort and another seed led DFT to a highest saddle or a product over 0.1 eV lower in 8 of 28 repeated cases (by up to 1.19 eV), and to another sort of outcome in 3. On bare oxides alone, it found a lower one in 4 of 7. "], "members": [{"member": "AlF₃", "note": "F* + BCl₃ → Cl* + BFCl₂. Once the gas had left, the ligand moved to another atom. A first search with the ligand held on the reacting atom put it 0.6 eV higher in r²SCAN+rVV10. Its own record lists a doubt.", "r²SCAN+rVV10": -0.25, "HSE06-D3(BJ)": -0.29, "rev-vdW-DF2": -0.21, "RPBE": -0.12, "ωB97M-V": -0.3}, {"member": "GaF₃", "note": "F* + BCl₃ → Cl* + BFCl₂. Once the gas had left, the ligand moved to another atom. A first search with the ligand held on the reacting atom put it 0.2 eV higher in r²SCAN+rVV10. Its own record lists a doubt.", "r²SCAN+rVV10": -0.82, "HSE06-D3(BJ)": -0.85, "rev-vdW-DF2": -0.79, "RPBE": -0.66, "ωB97M-V": -0.87}], "agreement": {"margin": 0.03, "all methods but RPBE": {"on_each_member's_sign": {"agree": 2, "disagree": 0}, "on_each_pair's_order": {"agree": 1, "disagree": 0}}, "all methods": {"on_each_member's_sign": {"agree": 2, "disagree": 0}, "on_each_pair's_order": {"agree": 1, "disagree": 0}}, "HSE06-D3(BJ) against r²SCAN+rVV10": {"on_each_member's_sign": {"agree": 2, "disagree": 0}, "on_each_pair's_order": {"agree": 1, "disagree": 0}, "mean_difference": -0.035, "mean_absolute_difference_as_percent_of_the_mean_size": 6.5, "mean_absolute_difference_in_changes_between_members_as_percent_of_their_mean_size": 1.8}, "rev-vdW-DF2 against r²SCAN+rVV10": {"on_each_member's_sign": {"agree": 2, "disagree": 0}, "on_each_pair's_order": {"agree": 1, "disagree": 0}, "mean_difference": 0.035, "mean_absolute_difference_as_percent_of_the_mean_size": 6.5, "mean_absolute_difference_in_changes_between_members_as_percent_of_their_mean_size": 1.8}, "ωB97M-V against r²SCAN+rVV10": {"on_each_member's_sign": {"agree": 2, "disagree": 0}, "on_each_pair's_order": {"agree": 1, "disagree": 0}, "mean_difference": -0.05, "mean_absolute_difference_as_percent_of_the_mean_size": 9.3, "mean_absolute_difference_in_changes_between_members_as_percent_of_their_mean_size": 0.0}, "RPBE against r²SCAN+rVV10": {"on_each_member's_sign": {"agree": 2, "disagree": 0}, "on_each_pair's_order": {"agree": 1, "disagree": 0}, "mean_difference": 0.145, "mean_absolute_difference_as_percent_of_the_mean_size": 27.1, "mean_absolute_difference_in_changes_between_members_as_percent_of_their_mean_size": 5.3}}}]}